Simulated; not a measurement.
{"formula": "CaMoO4", "space_group": "I4_1/a", "property": "the gap in a hybrid whose share of exact exchange follows the crystal's screening", "method": {"name": "a dielectric-dependent hybrid, starting from the crystal as relaxed in r²SCAN", "program": "dft", "run_in": "DD-r²SCANH with spin–orbit coupling", "in_general": "DD-r²SCANH is r²SCAN with a share 1/ε∞ of exact exchange at every range. Elements beyond Ni bring spin–orbit coupling, except beside some lanthanides. Zero-point motion, narrowing wide gaps by up to 1 eV, is omitted. Allowing for both, over 39 solids (Riemelmoser et al., 2026, Nat. Commun. 17, 8323) its mean error was 0.1 eV for gaps under 4.5 eV and 0.4 above. HSE06 rivals it only below 2 eV. The DFT code gives the permittivity and the levels, and our own scripts find the band edges among them.", "caveats": ["This hybrid has no fitted number, but its authors chose r²SCAN as its base by agreement with measured band gaps, and this crystal may have been among those compared."]}, "notes": ["The DFT code calculated the crystal as relaxed in r²SCAN, with no atom moved, in the dielectric-dependent hybrid DD-r²SCANH, which here is r²SCAN with 26.7% exact exchange at every range."], "structure": {"origin_choice": 2, "cell": {"a": 5.226, "c": 11.383}, "sites": [["Ca", "4a", 0, 0.25, 0.125], ["Mo", "4b", 0, 0.25, 0.625], ["O", "16f", 0.1506, 0.0075, 0.7097]], "relaxed_in": "r²SCAN", "starting_structure": "a measured one from the Crystallography Open Database"}, "values": {"band_gap_by_DD-r²SCANH_in_eV": 6.08, "excess_of_the_least_direct_gap_over_the_band_gap_by_DD-r²SCANH_in_eV": 0, "electronic_permittivity_by_r²SCAN": 3.75}, "notes_on_the_results": {"notes": ["That share is the inverse of the electronic permittivity, which by perturbation theory in r²SCAN is 3.75, the mean of the principal values 3.74, 3.74 and 3.75.", "Band gap in DD-r²SCANH, with spin–orbit coupling: 6.08 eV, direct, at Γ. Without the coupling the band gap is 6.09 eV."]}, "run_times": {"this_calculation": ["r²SCAN DFPT permittivity and Born charges with their ground state (12 atoms, 75 k-points): 57 s on 16 vCPUs (Intel Xeon).", "r²SCAN-based global hybrid single point with band energies (12 atoms, 32 k-points, bands at 2 k-points): 13 s on 16 vCPUs (AMD EPYC).", "r²SCAN+SOC single point with band energies (12 atoms, 36 k-points, with a search for the band edges over many further k-points): 34 s on 16 vCPUs (Intel Xeon).", "r²SCAN-based global hybrid+SOC single point (12 atoms, 32 k-points): 58 s on 16 vCPUs (Intel Xeon).", "Together these used 43 vCPU-minutes."]}}